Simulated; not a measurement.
{"material": "amorphous SiO₂/largely crystalline HfO₂ with an oxide layer of 50% Gd and 50% P", "family": "dipole layers between amorphous silica and largely crystalline hafnia", "design": {"dopant": "P", "codopant": "Gd", "share": 50}, "added_cations_1e14_per_cm2": {"Gd": 3.63, "P": 3.63}, "method": "Learned potentials made this structure. NEP89 quenched the two films, and PET-MAD relaxed them, and then, with every mass set to 25 u, melted the middle of the stack at 5000 K, held it at 3200 K for 4.5 ps, cooled it to 1400 K in 9 ps and then to 100 K, and relaxed it. r²SCAN in VASP at 420 eV (PAW, Γ point, dipole correction) then relaxed it for up to 12 steps, towards 0.12 eV/Å. Atoms tagged 0 stayed where the potentials put them, and those tagged 2 moved as one body. A threshold shift is the vacuum step of a blank, which is the same stack with a layer of HfO₂, less this stack's. The learned potential is poor for open 4f shells, so it melted Y in place of Gd, and only the DFT relaxation tells the two apart. There Gd is trivalent, with its 4f electrons held in the core, so their levels are left out of the gap. In trials with P alone, no chain of bonds joined the silica to the hafnia in 3 of 16 cells. The shift of such a cell is that of two separate faces with the oxide between them, and not of a bonded gate stack. Our DFT code has no PAW file of Eu, Gd or Yb with 4f in the core, so VASP calculated these cells. The undoped ones are our DFT code's.", "check_against_measurements": "This method missed its check: for six elements, differences between mean shifts were 0.32 V off, where 0.25 was allowed and predicting no change gives 0.44. That supports a large change's direction, and not its size. The other quantities are unchecked. Measured with Gd alone, in other stacks: about −0.35 V from a cap of unknown dose, though +0.11 V without the gate's silicon overlayer (Caraveo-Frescas et al., Applied Physics Letters, 2012). No measured shift was compared for P.", "limits": "There is no silicon channel, gate metal or fixed charge, and the layer was put at the interface by hand. The potentials have no explicit long-range electrostatics. PET-MAD's energies favour large dipoles more than r²SCAN's do, so it probably exaggerates differences between layers. The slab's free faces can set its gap. The melt's height is fixed by an assumed volume for each oxide, which the added thickness mostly repeats.", "note": "This is one small glass. Its step scatters from glass to glass by 0.6 to 1.2 V, depending on the layer, so only the mean of many is a prediction. A state's shares are of its weight inside VASP's PAW spheres, and another division would give other shares.", "zero_of_the_shifts": "The blank only adds HfO₂ to HfO₂, which should shift nothing, yet its vacuum step lies 0.26 ± 0.05 V from that of the stack with no layer, for an unknown cause. So the zero of these shifts is unsure by about that much, and those from the blank were mostly more negative than the measured ones.", "threshold_shift_of_all_cells_V": {"mean": -0.364, "standard_error": 0.089, "cells": 127, "mean_from_the_stack_with_no_layer": -0.092}, "r2SCAN": {"vacuum_step_hafnia_less_silica_eV": -1.813, "slab_gap_eV": 4.196, "highest_filled_state_shares": {"O": 0.95, "Si": 0.0, "Hf": 0.03, "P": 0.0, "Gd": 0.02}, "lowest_empty_state_shares": {"O": 0.14, "Si": 0.0, "Hf": 0.85, "P": 0.0, "Gd": 0.01}, "threshold_shift_V": 0.294, "largest_force_left_eV_per_angstrom": 0.358, "dopants": {"Gd": {"effective_coordination_number": 5.92, "oxygen_bond_angstrom": 2.333, "share_of_its_oxygens_on_Si": 0.12, "share_of_its_oxygens_on_Hf": 0.54}, "P": {"effective_coordination_number": 3.92, "oxygen_bond_angstrom": 1.54, "share_of_its_oxygens_on_Si": 0.0, "share_of_its_oxygens_on_Hf": 0.5}}, "Si_O_Si_bridges": 48, "oxygens_on_one_Si": 1, "O_O_bonds": 0}, "structure_from_the_learned_potentials": {"cell_angstrom": [10.5, 10.5, 30.0], "elements": "O Si O Si O O O Si O O Si Si O O Si Si O Si O Si O O O O O O Si O O Si Si O Si O O O O O O O O O Si O Si Si Si Si O O O O O O O O Si Si O O O O Si Si O O Si O O O O Si O O Hf O Hf O O O O O O O Hf Hf O Hf O O O O O O O O O O O Hf O Hf O O O Hf Hf O Hf O Hf O O O O Hf O O O O O Hf Hf Hf O Hf O Hf O O O O O Hf Hf O Hf Hf Hf O Hf O Hf O O O O O O P O P O O O O Gd P O O O O Gd Gd O Gd O P", "tags": "100110101110011100010110001110011100100000011001011110001000101100111110121121111111111222122111222222212111222122212121222111112221211222211122111111111111111111111111", "positions_angstrom": [[5.941, 1.126, 12.218], [8.084, 5.656, 6.665], [2.458, 1.23, 7.862], [0.721, 1.652, 11.964], [4.059, 6.074, 9.974], [4.621, 7.228, 5.57], [2.542, 3.134, 9.889], [8.967, 0.831, 7.25], [4.04, 7.246, 12.28], [5.775, 8.024, 10.42], [2.999, 3.417, 11.418], [7.81, 8.662, 6.867], [7.625, 8.585, 8.5], [8.414, 6.761, 10.627], [3.126, 6.356, 11.278], [6.571, 9.149, 9.583], [8.011, 5.58, 8.294], [2.859, 3.557, 5.832], [8.404, 7.239, 6.338], [8.192, 6.516, 12.206], [5.014, 1.647, 7.308], [8.836, 7.666, 13.113], [9.956, 2.679, 12.017], [6.356, 9.006, 6.235], [0.539, 3.223, 8.03], [4.599, 8.04, 8.034], [5.958, 2.472, 11.32], [9.291, 4.346, 10.171], [6.574, 6.522, 12.482], [5.016, 5.669, 5.984], [3.93, 6.607, 8.46], [7.35, 10.031, 10.693], [1.235, 7.39, 9.288], [2.665, 4.937, 11.88], [9.648, 1.973, 6.301], [4.716, 5.544, 7.562], [0.903, 0.955, 10.49], [10.43, 6.488, 9.018], [6.643, 5.344, 5.9], [5.637, 10.237, 8.824], [2.336, 6.854, 8.218], [2.965, 3.714, 7.444], [6.07, 1.26, 8.455], [7.341, 3.232, 11.638], [5.566, 7.709, 12.009], [10.417, 3.417, 6.511], [4.815, 8.59, 6.504], [9.725, 9.844, 12.951], [9.85, 0.458, 8.544], [9.952, 9.506, 11.258], [8.234, 0.017, 13.044], [2.1, 2.42, 12.323], [1.806, 7.161, 10.8], [3.967, 4.629, 5.238], [7.546, 1.38, 7.808], [0.984, 8.976, 9.11], [6.876, 10.316, 12.221], [3.644, 0.997, 6.72], [3.87, 9.921, 6.289], [9.304, 4.615, 6.281], [4.589, 3.251, 11.661], [1.226, 3.705, 5.529], [9.054, 5.798, 9.498], [8.86, 3.779, 11.628], [8.76, 9.914, 6.462], [3.258, 1.998, 5.473], [0.095, 10.181, 9.843], [5.963, 9.085, 12.77], [5.937, 2.211, 9.73], [8.821, 5.07, 12.637], [9.894, 9.367, 14.584], [2.073, 2.758, 8.396], [5.001, 7.8, 21.034], [3.315, 9.152, 22.941], [8.497, 3.845, 19.598], [3.377, 4.752, 19.116], [1.563, 8.037, 23.226], [8.532, 7.792, 21.11], [10.318, 10.273, 18.877], [10.254, 7.764, 19.249], [9.949, 2.467, 19.067], [4.189, 2.128, 18.883], [5.057, 5.274, 20.986], [2.255, 3.84, 16.811], [3.342, 1.093, 20.404], [5.019, 8.825, 19.244], [1.787, 1.704, 18.0], [10.314, 0.124, 24.329], [8.562, 4.222, 24.755], [5.061, 4.221, 24.762], [1.629, 2.44, 20.877], [8.565, 1.416, 24.704], [1.565, 9.476, 24.753], [1.524, 5.26, 20.811], [9.993, 5.032, 19.053], [3.99, 7.158, 18.653], [10.313, 9.152, 22.94], [8.562, 9.474, 24.755], [5.063, 6.664, 24.705], [3.315, 5.372, 24.331], [10.31, 1.374, 22.744], [3.315, 0.121, 24.332], [1.56, 6.666, 24.698], [8.522, 2.51, 21.158], [1.559, 1.417, 24.701], [10.323, 1.183, 20.523], [1.438, 9.061, 19.341], [6.889, 7.913, 19.151], [6.813, 0.122, 24.331], [3.316, 3.902, 22.94], [8.562, 2.786, 23.229], [6.858, 2.448, 19.034], [6.809, 3.903, 22.942], [3.315, 1.375, 22.749], [5.064, 9.473, 24.758], [10.303, 6.293, 20.649], [6.808, 6.626, 22.749], [10.306, 6.893, 16.215], [6.811, 9.153, 22.939], [1.513, 10.492, 20.748], [10.313, 6.624, 22.745], [8.562, 8.037, 23.229], [6.812, 5.371, 24.333], [6.824, 6.45, 20.682], [5.243, 10.47, 20.53], [8.666, 8.919, 19.361], [8.392, 0.028, 20.517], [3.43, 5.642, 17.165], [1.566, 4.224, 24.755], [3.314, 6.625, 22.747], [5.067, 1.416, 24.707], [1.755, 7.79, 20.926], [8.564, 6.663, 24.699], [5.176, 3.844, 19.53], [3.292, 6.28, 20.608], [10.314, 3.9, 22.94], [5.063, 8.035, 23.23], [1.565, 2.786, 23.228], [10.314, 5.372, 24.328], [1.083, 1.784, 15.678], [6.77, 1.242, 20.703], [5.095, 2.528, 21.151], [5.062, 2.785, 23.232], [6.812, 1.377, 22.747], [3.279, 9.884, 19.063], [1.572, 6.397, 18.005], [6.207, 3.472, 15.381], [6.87, 5.024, 19.233], [5.259, 4.342, 17.405], [2.207, 2.25, 16.617], [8.447, 9.312, 17.236], [5.964, 4.836, 15.993], [0.396, 0.51, 13.054], [3.573, 1.79, 16.125], [4.732, 5.665, 15.547], [5.985, 10.043, 17.719], [1.309, 3.789, 19.046], [7.086, 9.863, 16.61], [7.19, 5.721, 16.084], [6.707, 8.837, 15.58], [1.238, 8.763, 17.127], [8.543, 5.253, 21.094], [5.554, 1.955, 16.959], [8.458, 7.493, 15.232], [2.363, 6.873, 15.832], [10.449, 0.021, 16.362], [7.367, 0.784, 16.145], [1.175, 7.226, 16.741]]}, "structure_after_r2SCAN": {"cell_angstrom": [10.5, 10.5, 30.0], "elements": "O Si O Si O O O Si O O Si Si O O Si Si O Si O Si O O O O O O Si O O Si Si O Si O O O O O O O O O Si O Si Si Si Si O O O O O O O O Si Si O O O O Si Si O O Si O O O O Si O O Hf O Hf O O O O O O O Hf Hf O Hf O O O O O O O O O O O Hf O Hf O O O Hf Hf O Hf O Hf O O O O Hf O O O O O Hf Hf Hf O Hf O Hf O O O O O Hf Hf O Hf Hf Hf O Hf O Hf O O O O O O P O P O O O O Gd P O O O O Gd Gd O Gd O P", "tags": "100110101110011100010110001110011100100000011001011110001000101100111110121121111111111222122111222222212111222122212121222111112221211222211122111111111111111111111111", "positions_angstrom": [[6.19, 1.259, 12.312], [8.084, 5.656, 6.665], [2.458, 1.23, 7.862], [0.651, 1.708, 11.965], [4.077, 6.076, 9.971], [4.621, 7.228, 5.57], [2.549, 3.142, 9.883], [8.967, 0.831, 7.25], [4.082, 7.242, 12.287], [5.776, 8.053, 10.441], [2.988, 3.413, 11.419], [7.81, 8.662, 6.867], [7.625, 8.585, 8.5], [8.358, 6.798, 10.553], [3.158, 6.363, 11.279], [6.579, 9.158, 9.588], [8.011, 5.58, 8.294], [2.859, 3.557, 5.832], [8.404, 7.239, 6.338], [8.27, 6.675, 12.143], [5.014, 1.647, 7.308], [9.131, 7.824, 12.881], [9.875, 2.731, 12.072], [6.356, 9.006, 6.235], [0.539, 3.223, 8.03], [4.599, 8.04, 8.034], [6.008, 2.538, 11.34], [9.322, 4.395, 10.207], [6.705, 6.757, 12.569], [5.016, 5.669, 5.984], [3.93, 6.607, 8.46], [7.372, 10.039, 10.698], [1.238, 7.391, 9.289], [2.707, 4.943, 11.884], [9.648, 1.973, 6.301], [4.716, 5.544, 7.562], [0.85, 1.029, 10.483], [10.43, 6.488, 9.018], [6.643, 5.344, 5.9], [5.637, 10.237, 8.824], [2.336, 6.854, 8.218], [2.965, 3.714, 7.444], [6.07, 1.26, 8.455], [7.28, 3.493, 11.632], [5.58, 7.805, 12.043], [10.417, 3.417, 6.511], [4.815, 8.59, 6.504], [9.811, 9.673, 12.836], [9.85, 0.458, 8.544], [10.02, 9.5, 11.171], [8.329, -0.143, 13.054], [2.035, 2.463, 12.309], [1.828, 7.164, 10.801], [3.967, 4.629, 5.238], [7.546, 1.38, 7.808], [0.984, 8.976, 9.11], [6.953, 10.347, 12.24], [3.644, 0.997, 6.72], [3.87, 9.921, 6.289], [9.304, 4.615, 6.281], [4.565, 3.176, 11.674], [1.226, 3.705, 5.529], [9.054, 5.811, 9.482], [8.844, 3.895, 11.671], [8.76, 9.914, 6.462], [3.258, 1.998, 5.473], [0.131, 10.214, 9.801], [5.876, 9.234, 12.754], [6.0, 2.18, 9.768], [8.89, 5.234, 12.648], [10.373, 9.205, 14.37], [2.073, 2.758, 8.396], [5.916, 7.898, 20.633], [4.26, 9.263, 22.496], [9.415, 3.945, 19.165], [4.314, 4.868, 18.706], [2.508, 8.149, 22.782], [9.484, 7.872, 20.699], [11.2, 10.359, 18.464], [11.181, 7.859, 18.835], [10.838, 2.55, 18.653], [5.038, 2.217, 18.506], [5.983, 5.379, 20.562], [3.201, 3.904, 16.389], [4.264, 1.143, 20.007], [5.942, 8.903, 18.863], [2.624, 1.766, 17.533], [11.259, 0.236, 23.884], [9.507, 4.334, 24.31], [6.006, 4.333, 24.318], [2.55, 2.521, 20.472], [9.51, 1.528, 24.259], [2.51, 9.588, 24.308], [2.456, 5.372, 20.393], [10.919, 5.128, 18.633], [4.976, 7.239, 18.222], [11.258, 9.264, 22.495], [9.507, 9.586, 24.31], [6.008, 6.776, 24.261], [4.26, 5.483, 23.886], [11.255, 1.486, 22.3], [4.26, 0.233, 23.887], [2.505, 6.778, 24.253], [9.432, 2.632, 20.725], [2.504, 1.529, 24.257], [11.237, 1.268, 20.088], [2.343, 9.167, 18.859], [7.812, 8.006, 18.807], [7.758, 0.234, 23.887], [4.261, 4.014, 22.496], [9.507, 2.898, 22.784], [7.753, 2.529, 18.616], [7.754, 4.015, 22.497], [4.26, 1.487, 22.304], [6.009, 9.585, 24.314], [11.237, 6.386, 20.214], [7.753, 6.737, 22.305], [11.312, 6.856, 15.763], [7.756, 9.265, 22.494], [2.419, 10.586, 20.281], [11.258, 6.736, 22.3], [9.507, 8.149, 22.784], [7.757, 5.483, 23.888], [7.746, 6.523, 20.261], [6.17, 10.574, 20.12], [9.602, 9.013, 18.999], [9.314, 0.138, 20.122], [4.365, 5.728, 16.766], [2.511, 4.336, 24.31], [4.26, 6.737, 22.303], [6.012, 1.528, 24.263], [2.71, 7.909, 20.465], [9.51, 6.775, 24.254], [6.087, 3.928, 19.129], [4.217, 6.387, 20.182], [11.259, 4.012, 22.495], [6.008, 8.147, 22.785], [2.51, 2.898, 22.783], [11.259, 5.484, 23.883], [1.94, 1.93, 15.208], [7.698, 1.338, 20.279], [6.055, 2.636, 20.728], [6.007, 2.897, 22.787], [7.757, 1.489, 22.303], [4.208, 9.948, 18.66], [2.537, 6.531, 17.6], [7.057, 3.43, 14.983], [7.773, 5.105, 18.814], [6.114, 4.301, 17.011], [3.068, 2.312, 16.169], [9.324, 9.204, 16.912], [6.842, 4.774, 15.634], [0.347, 0.543, 13.044], [4.418, 1.795, 15.696], [5.682, 5.682, 15.179], [6.917, 10.119, 17.382], [2.254, 3.854, 18.62], [8.008, 9.819, 16.29], [8.108, 5.564, 15.839], [7.522, 8.773, 15.344], [2.087, 8.852, 16.655], [9.47, 5.349, 20.648], [6.409, 1.911, 16.557], [9.294, 7.328, 15.062], [3.348, 6.973, 15.434], [11.167, 0.178, 15.786], [8.413, 0.716, 15.831], [2.13, 7.318, 16.307]]}, "run_times": ["melt and quench of 2 cells with the learned potential PET-MAD, 64 runs (168 atoms): 2,026 to 5,715 s each on 4 vCPUs (AMD EPYC, Intel Xeon).", "r²SCAN relaxation in VASP, 127 runs (168 atoms): 1,042 to 12,945 s each on 16 vCPUs (AMD EPYC, Intel Xeon).", "HSE06 single point in VASP, 4 runs (168 atoms): 2,112 to 3,821 s each on 16 vCPUs (AMD EPYC)."]}